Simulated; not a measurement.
{"material": "amorphous SiO₂/largely crystalline HfO₂ with an oxide layer of 50% W and 50% Yb, at 10.9×10¹⁴ cations/cm²", "family": "thinner and thicker dipole layers between amorphous silica and largely crystalline hafnia", "design": {"dopant": "Yb", "codopant": "W", "share": 50, "cations": 12}, "added_cations_1e14_per_cm2": {"W": 5.44, "Yb": 5.44}, "method": "Learned potentials made this structure. NEP89 quenched the two films, and PET-MAD relaxed them, and then, with every mass set to 25 u, melted the middle of the stack at 5000 K, held it at 3200 K for 4.5 ps, cooled it to 1400 K in 9 ps and then to 100 K, and relaxed it. r²SCAN in VASP at 420 eV (PAW, Γ point, dipole correction) then relaxed it for up to 12 steps, towards 0.12 eV/Å. Atoms tagged 0 stayed where the potentials put them, and those tagged 2 moved as one body. A threshold shift is the vacuum step of a blank, which is the same stack with a layer of HfO₂, less this stack's. The learned potential is poor for open 4f shells, so it melted Lu in place of Yb, and only the DFT relaxation tells the two apart. There Yb is trivalent, with its 4f electrons held in the core, so their levels are left out of the gap. Our DFT code has no PAW file of Eu, Gd or Yb with 4f in the core, so VASP calculated these cells. The undoped ones are our DFT code's. The blank's layer has as many cations as this one. What HSE06 adds to the blank is taken from a blank with eight. No cell was tested for whether bonds still join the silica to the hafnia.", "check_against_measurements": "At this dose the method failed its check. With La, Al and Y, mean shifts from the blank were 0.37 V off, where predicting no shift gives 0.29, though the three came out in the measured order. From the stack with no layer, which wasn't the check's zero, they were 0.20 V off. The measured values were interpolated or scaled from other doses, and the other elements and quantities are unchecked at this one. No measured shift was compared for W. No measured shift was compared for Yb.", "limits": "There is no silicon channel, gate metal or fixed charge, and the layer was put at the interface by hand. The potentials have no explicit long-range electrostatics. PET-MAD's energies favour large dipoles more than r²SCAN's do, so it probably exaggerates differences between layers. The slab's free faces can set its gap. The melt's height is fixed by an assumed volume for each oxide, which the added thickness mostly repeats.", "note": "This is one small glass. Its step scatters from glass to glass by 0.6 to 1.2 V, depending on the layer, so only the mean of many is a prediction. A state's shares are of its weight inside VASP's PAW spheres, and another division would give other shares.", "zero_of_the_shifts": "The blank only adds HfO₂ to HfO₂, which should shift nothing, yet its vacuum step lies 0.41 ± 0.05 V from that of the stack with no layer, for an unknown cause. So the zero of these shifts is unsure by about that much, and those from the blank were mostly more negative than the measured ones. This layer's mean shift is negative from the blank and positive from the stack with no layer, so the calculation doesn't show which way it moves a threshold.", "threshold_shift_of_all_cells_V": {"mean": -0.281, "standard_error": 0.092, "cells": 128, "mean_from_the_stack_with_no_layer": 0.129}, "r2SCAN": {"vacuum_step_hafnia_less_silica_eV": -2.496, "slab_gap_eV": 2.569, "highest_filled_state_shares": {"Si": 0.01, "O": 0.95, "Hf": 0.0, "W": 0.0, "Yb": 0.04}, "lowest_empty_state_shares": {"Si": 0.0, "O": 0.2, "Hf": 0.07, "W": 0.7, "Yb": 0.02}, "threshold_shift_V": 0.912, "largest_force_left_eV_per_angstrom": 0.176, "dopants": {"W": {"effective_coordination_number": 4.55, "oxygen_bond_angstrom": 1.841, "share_of_its_oxygens_on_Si": 0.14, "share_of_its_oxygens_on_Hf": 0.45}, "Yb": {"effective_coordination_number": 5.21, "oxygen_bond_angstrom": 2.197, "share_of_its_oxygens_on_Si": 0.15, "share_of_its_oxygens_on_Hf": 0.42}}, "Si_O_Si_bridges": 44, "oxygens_on_one_Si": 8, "O_O_bonds": 0}, "structure_from_the_learned_potentials": {"cell_angstrom": [10.5, 10.5, 32.0], "elements": "Si Si O O O O O Si O O Si O O O Si O O O Si O O Si Si O O O O Si O O O O Si O Si O Si O Si O O O O O Si O Si Si Si O O Si Si O O O O O O Si O O O O O Si O Si Si O Si O O O O Hf O Hf Hf Hf O O O O O O Hf Hf Hf O O O Hf Hf Hf O O O O O Hf O O O O Hf Hf O O Hf O Hf O O O Hf Hf O O O Hf Hf O O Hf O Hf Hf O Hf O Hf O O O O O O O O O O O O W O O Yb O Yb Yb W Yb O O O O O W O Yb O O O W O O O O O W O O O O O Yb O O O O O W", "tags": "000111010100000011001001000110110001111011011111100000000101101100010110222122122112112112122112112122221111222212121212121111222122111111112222111111111111111111111111111111111111111", "positions_angstrom": [[7.484, 8.54, 6.381], [7.099, 0.85, 6.369], [1.597, 6.34, 6.038], [5.764, 0.501, 12.11], [5.658, 4.258, 12.365], [0.389, 0.567, 11.07], [4.735, 9.194, 9.047], [1.412, 7.951, 11.178], [6.748, 2.186, 5.503], [10.381, 8.55, 11.223], [2.865, 2.581, 6.506], [6.34, 3.605, 7.613], [8.898, 7.745, 6.427], [1.711, 3.65, 6.069], [1.023, 4.974, 6.68], [5.766, 0.5, 7.269], [3.216, 4.86, 12.852], [8.222, 4.718, 12.104], [5.43, 6.338, 6.144], [4.28, 2.982, 5.866], [7.229, 2.437, 11.155], [6.027, 9.98, 8.519], [9.657, 0.68, 8.199], [9.966, 2.884, 11.605], [5.428, 6.012, 7.76], [2.886, 7.628, 7.995], [1.308, 4.886, 8.282], [4.1, 3.821, 12.019], [1.505, 6.53, 10.401], [9.919, 5.189, 6.488], [6.696, 0.337, 9.683], [8.123, 7.363, 16.346], [6.574, 5.019, 8.396], [10.076, 2.051, 8.994], [5.82, 3.424, 6.072], [1.704, 2.736, 10.325], [7.028, 0.818, 11.176], [3.906, 2.336, 12.657], [4.678, 1.738, 16.209], [6.456, 7.503, 5.715], [3.783, 1.121, 10.393], [9.927, 5.01, 10.154], [7.07, 8.876, 7.929], [1.827, 7.625, 12.678], [6.94, 4.018, 11.386], [6.615, 4.758, 9.977], [9.776, 4.484, 11.679], [4.151, 0.836, 12.01], [9.718, 9.97, 10.836], [3.097, 2.569, 8.105], [2.08, 8.963, 5.909], [1.762, 10.338, 6.74], [2.645, 7.499, 6.391], [8.332, 1.097, 7.389], [2.472, 10.2, 8.183], [7.482, 9.965, 5.569], [10.321, 6.966, 8.439], [2.472, 8.856, 10.369], [4.007, 6.961, 5.701], [0.55, 5.834, 9.346], [9.178, 0.478, 20.594], [2.395, 1.121, 5.985], [9.41, 9.975, 9.242], [3.992, 3.734, 10.392], [0.201, 0.15, 7.069], [9.241, 6.435, 7.318], [7.943, 5.784, 8.009], [0.273, 2.067, 10.485], [3.154, 8.936, 8.917], [8.369, 10.474, 11.613], [3.173, 2.484, 9.718], [5.884, 4.93, 5.417], [5.548, 4.199, 24.567], [5.551, 7.699, 24.56], [8.076, 0.705, 24.761], [0.167, 7.826, 22.527], [8.073, 7.704, 24.758], [4.292, 0.699, 26.144], [10.437, 1.351, 19.036], [9.542, 4.201, 26.156], [2.822, 7.696, 24.751], [1.408, 6.017, 22.956], [6.174, 5.603, 15.439], [0.301, 0.712, 24.563], [6.234, 3.763, 20.751], [9.408, 6.17, 22.731], [4.293, 4.197, 26.15], [7.978, 9.493, 21.385], [2.571, 5.893, 21.221], [5.582, 2.451, 26.524], [4.054, 2.325, 22.575], [0.298, 4.199, 24.573], [9.542, 7.702, 26.145], [7.78, 2.532, 20.958], [5.218, 7.633, 22.359], [3.142, 2.445, 26.579], [5.919, 9.827, 18.553], [6.959, 1.931, 18.912], [0.334, 9.454, 26.507], [1.869, 4.722, 15.096], [1.71, 9.45, 25.04], [0.3, 7.698, 24.562], [2.826, 0.702, 24.754], [3.143, 9.447, 26.565], [6.773, 7.717, 20.996], [0.071, 0.711, 22.433], [5.16, 4.067, 22.354], [1.492, 2.621, 18.876], [8.392, 5.957, 26.578], [9.545, 0.703, 26.148], [5.553, 0.709, 24.565], [1.706, 2.449, 25.053], [2.18, 5.767, 19.112], [5.582, 9.45, 26.512], [8.707, 3.653, 15.225], [6.958, 5.952, 25.049], [5.221, 0.721, 22.523], [8.073, 4.202, 24.77], [0.957, 4.405, 21.025], [3.144, 5.952, 26.576], [2.612, 9.348, 20.882], [6.961, 9.454, 25.048], [1.287, 0.568, 20.723], [9.208, 1.783, 17.297], [3.615, 7.046, 18.359], [3.951, 7.468, 20.555], [4.291, 7.696, 26.139], [1.706, 5.946, 25.052], [8.395, 9.452, 26.576], [10.294, 4.102, 22.609], [0.332, 5.954, 26.524], [6.958, 2.453, 25.055], [1.473, 9.516, 22.839], [9.192, 7.854, 21.021], [8.434, 5.89, 19.652], [0.224, 4.636, 17.256], [6.657, 9.452, 22.934], [9.382, 9.56, 22.81], [9.307, 2.29, 22.496], [6.694, 5.943, 22.731], [8.394, 2.452, 26.583], [5.582, 5.95, 26.516], [0.334, 2.449, 26.527], [2.822, 4.198, 24.767], [8.085, 6.27, 21.348], [5.565, 8.343, 15.249], [0.387, 5.14, 12.632], [3.449, 9.176, 14.621], [3.756, 5.513, 17.03], [4.176, 4.941, 14.957], [2.504, 2.503, 20.965], [5.517, 0.864, 19.163], [10.295, 4.791, 19.241], [0.309, 7.48, 17.261], [3.072, 8.127, 16.759], [3.665, 4.233, 20.899], [7.922, 4.376, 17.579], [6.567, 0.596, 20.962], [1.631, 6.037, 13.822], [6.626, 2.376, 22.898], [9.506, 5.722, 16.007], [1.415, 7.717, 20.997], [2.486, 8.929, 18.898], [8.504, 4.394, 21.624], [6.36, 7.17, 16.278], [3.183, 6.84, 14.504], [5.656, 7.159, 17.937], [9.37, 2.948, 19.704], [1.426, 9.54, 15.533], [0.363, 10.205, 18.003], [7.968, 2.904, 16.639], [1.309, 2.443, 22.845], [6.314, 2.191, 16.112], [3.394, 10.197, 12.794], [4.323, 0.368, 15.551], [0.239, 6.757, 14.661], [2.263, 4.054, 17.277], [4.058, 0.736, 20.433], [3.774, 3.025, 15.871], [4.141, 9.413, 22.311], [4.148, 5.963, 22.648], [4.446, 1.628, 17.879], [1.351, 8.885, 17.186]]}, "structure_after_r2SCAN": {"cell_angstrom": [10.5, 10.5, 32.0], "elements": "Si Si O O O O O Si O O Si O O O Si O O O Si O O Si Si O O O O Si O O O O Si O Si O Si O Si O O O O O Si O Si Si Si O O Si Si O O O O O O Si O O O O O Si O Si Si O Si O O O O Hf O Hf Hf Hf O O O O O O Hf Hf Hf O O O Hf Hf Hf O O O O O Hf O O O O Hf Hf O O Hf O Hf O O O Hf Hf O O O Hf Hf O O Hf O Hf Hf O Hf O Hf O O O O O O O O O O O O W O O Yb O Yb Yb W Yb O O O O O W O Yb O O O W O O O O O W O O O O O Yb O O O O O W", "tags": "000111010100000011001001000110110001111011011111100000000101101100010110222122122112112112122112112122221111222212121212121111222122111111112222111111111111111111111111111111111111111", "positions_angstrom": [[7.484, 8.54, 6.381], [7.099, 0.85, 6.369], [1.597, 6.34, 6.038], [5.74, 0.512, 12.147], [5.634, 4.297, 12.375], [0.356, 0.574, 11.086], [4.735, 9.194, 9.047], [1.395, 7.96, 11.152], [6.748, 2.186, 5.503], [10.365, 8.549, 11.213], [2.865, 2.581, 6.506], [6.34, 3.605, 7.613], [8.898, 7.745, 6.427], [1.711, 3.65, 6.069], [1.023, 4.974, 6.68], [5.766, 0.5, 7.269], [3.184, 4.885, 13.04], [8.191, 4.73, 12.099], [5.43, 6.338, 6.144], [4.28, 2.982, 5.866], [7.198, 2.442, 11.185], [6.027, 9.98, 8.519], [9.657, 0.68, 8.199], [9.965, 2.902, 11.618], [5.428, 6.012, 7.76], [2.886, 7.628, 7.995], [1.308, 4.886, 8.282], [4.061, 3.879, 12.12], [1.501, 6.526, 10.409], [9.919, 5.189, 6.488], [6.672, 0.339, 9.699], [7.784, 7.429, 16.713], [6.574, 5.019, 8.396], [10.076, 2.051, 8.994], [5.82, 3.424, 6.072], [1.686, 2.737, 10.328], [6.997, 0.823, 11.192], [3.894, 2.372, 12.726], [4.332, 1.896, 16.344], [6.456, 7.503, 5.715], [3.791, 1.18, 10.438], [9.923, 5.015, 10.155], [7.07, 8.876, 7.929], [1.822, 7.65, 12.665], [6.898, 4.027, 11.391], [6.594, 4.752, 9.974], [9.735, 4.494, 11.669], [4.134, 0.882, 12.057], [9.692, 9.974, 10.843], [3.097, 2.569, 8.105], [2.08, 8.963, 5.909], [1.762, 10.338, 6.74], [2.645, 7.499, 6.391], [8.332, 1.097, 7.389], [2.472, 10.2, 8.183], [7.482, 9.965, 5.569], [10.321, 6.966, 8.439], [2.47, 8.86, 10.372], [4.007, 6.961, 5.701], [0.549, 5.832, 9.343], [8.67, 0.507, 20.758], [2.395, 1.121, 5.985], [9.397, 9.983, 9.249], [3.907, 3.805, 10.482], [0.201, 0.15, 7.069], [9.241, 6.435, 7.318], [7.943, 5.784, 8.009], [0.26, 2.072, 10.49], [3.154, 8.936, 8.917], [8.339, 10.469, 11.623], [3.167, 2.534, 9.736], [5.884, 4.93, 5.417], [4.875, 4.363, 24.772], [4.877, 7.864, 24.765], [7.403, 0.87, 24.966], [-0.432, 7.981, 22.734], [7.4, 7.868, 24.963], [3.618, 0.863, 26.349], [9.877, 1.464, 19.222], [8.868, 4.366, 26.361], [2.148, 7.86, 24.956], [0.79, 6.194, 23.168], [5.79, 5.688, 15.794], [-0.372, 0.876, 24.768], [5.653, 3.982, 20.993], [8.809, 6.321, 22.967], [3.62, 4.361, 26.355], [7.383, 9.64, 21.602], [1.984, 6.07, 21.431], [4.908, 2.615, 26.729], [3.439, 2.478, 22.767], [-0.376, 4.364, 24.778], [8.869, 7.867, 26.35], [7.169, 2.725, 21.189], [4.616, 7.8, 22.562], [2.469, 2.609, 26.784], [5.562, 9.872, 18.939], [6.449, 2.068, 19.205], [-0.34, 9.618, 26.712], [1.515, 4.893, 15.217], [1.037, 9.614, 25.245], [-0.374, 7.862, 24.768], [2.152, 0.866, 24.959], [2.47, 9.611, 26.77], [6.196, 7.852, 21.227], [-0.539, 0.836, 22.621], [4.547, 4.245, 22.579], [0.87, 2.838, 19.082], [7.719, 6.122, 26.783], [8.872, 0.867, 26.353], [4.879, 0.874, 24.77], [1.033, 2.614, 25.258], [1.673, 5.969, 19.354], [4.908, 9.614, 26.717], [8.384, 4.058, 15.445], [6.285, 6.116, 25.254], [4.612, 0.89, 22.732], [7.4, 4.367, 24.975], [0.383, 4.569, 21.248], [2.47, 6.116, 26.781], [2.038, 9.51, 21.064], [6.287, 9.618, 25.253], [0.747, 0.732, 20.93], [8.764, 1.997, 17.473], [3.145, 7.176, 18.588], [3.396, 7.625, 20.784], [3.617, 7.861, 26.344], [1.032, 6.111, 25.257], [7.721, 9.617, 26.781], [9.702, 4.216, 22.808], [-0.341, 6.118, 26.729], [6.284, 2.617, 25.26], [0.835, 9.677, 23.068], [8.606, 8.01, 21.261], [7.964, 5.998, 19.914], [-0.189, 4.912, 17.421], [6.027, 9.599, 23.148], [8.756, 9.72, 23.035], [8.692, 2.395, 22.693], [6.066, 6.084, 22.966], [7.721, 2.616, 26.788], [4.908, 6.115, 26.721], [-0.34, 2.613, 26.732], [2.149, 4.362, 24.972], [7.505, 6.403, 21.58], [5.288, 8.461, 15.578], [0.311, 5.199, 12.65], [3.294, 9.31, 14.723], [3.271, 5.653, 17.267], [3.841, 5.041, 15.179], [1.899, 2.682, 21.181], [5.036, 0.954, 19.396], [9.782, 4.814, 19.397], [0.007, 7.76, 17.192], [2.796, 8.348, 16.981], [3.069, 4.407, 21.147], [7.482, 4.481, 17.926], [6.028, 0.785, 21.253], [1.426, 6.177, 13.861], [5.986, 2.563, 23.126], [9.365, 6.11, 16.071], [0.847, 7.901, 21.22], [2.025, 9.091, 19.095], [7.909, 4.518, 21.91], [6.003, 7.254, 16.64], [2.945, 6.951, 14.682], [5.203, 7.234, 18.269], [8.837, 3.03, 19.992], [1.281, 9.826, 15.614], [0.061, 10.488, 18.064], [7.586, 3.188, 16.774], [0.675, 2.598, 23.055], [5.908, 2.494, 16.258], [3.366, 10.245, 12.859], [4.109, 0.551, 15.585], [0.008, 7.018, 14.56], [1.787, 4.194, 17.403], [3.54, 0.91, 20.615], [3.343, 3.147, 16.103], [3.531, 9.587, 22.505], [3.533, 6.148, 22.879], [4.064, 1.604, 17.978], [1.078, 9.165, 17.257]]}, "run_times": ["melt and quench of 2 cells with the learned potential PET-MAD, 64 runs (183 atoms): 2,363 to 5,221 s each on 4 vCPUs (AMD EPYC, Intel Xeon).", "r²SCAN relaxation in VASP, 128 runs (183 atoms): 1,918 to 6,652 s each on 16 vCPUs (AMD EPYC, Intel Xeon).", "HSE06 single point in VASP, 4 runs (183 atoms): 1,917 to 3,871 s each on 16 vCPUs (AMD EPYC)."]}